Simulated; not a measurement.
{"formula": "La2Cu2O5", "space_group": "P-1", "property": "band gap and magnetic moments under pressure", "method": {"name": "r²SCAN, from cells of slightly less and more volume with the shape and atoms relaxed, at 0 K", "program": "dft", "known_error": "In our tests of r²SCAN on nine mostly stiff crystals without moments, the gap's dE/d ln V was on average 1.0 eV from the measured one and its dE/dP 7 meV per GPa, though a soft crystal's error per GPa can be many times that, and those tests say nothing of a magnet's slopes."}, "notes": ["The remaining notes are on the crystal's structure and ground state.", "r²SCAN can choose the wrong magnetic order, or give one to a crystal that really has none."], "caution": "Some of these results are doubtful; see the notes after them.", "structure": {"cell": {"a": 3.752, "b": 7.188, "c": 13.82, "alpha": 76.07, "beta": 83.03, "gamma": 74.9}, "sites": [["La", "2i", 0.2623, 0.3074, 0.2296], ["La", "2i", 0.3744, 0.2742, 0.9633], ["La", "2i", 0.4551, 0.7529, 0.3045], ["Cu", "2i", 0.0386, 0.6309, 0.5576], ["Cu", "2i", 0.0734, 0.986, 0.8613], ["Cu", "2i", 0.232, 0.9732, 0.5784], ["O", "1a", 0, 0, 0], ["O", "2i", 0.0715, 0.3449, 0.576], ["O", "2i", 0.1155, 0.6569, 0.1758], ["O", "2i", 0.1544, 0.9765, 0.7197], ["O", "2i", 0.2206, 0.6251, 0.9169], ["O", "2i", 0.2362, 0.0805, 0.4299], ["O", "2i", 0.3143, 0.5944, 0.6725], ["O", "2i", 0.4266, 0.0155, 0.1383]], "relaxed_in": "r²SCAN", "starting_structure": "a calculated one from the Alexandria database"}, "values": {"gap_slope_with_pressure_meV_per_GPa": null, "gap_slope_with_log_volume_eV": null, "least_direct_gap_slope_with_log_volume_eV": null, "log_moment_slope_with_log_volume": 0.36, "hydrostatic_bulk_modulus_GPa": 143}, "ground_state": {"method": "r²SCAN", "program": "dft", "energy_above_hull_meV_per_atom": 32, "band_gap_eV": 0.73, "magnetic_order": "antiferromagnetic"}, "notes_on_the_results": {"notes": ["With 2% less and more volume (steps of 0.02 in ln V), and the shape and atoms relaxed, in the same magnetic order, the pressure changes by +2.99 and −2.72 GPa, which is a bulk modulus of 143 GPa. Each 1% of volume changes a by 0.24%, b by 0.41% and c by 0.32%, and the angles too.", "The r²SCAN gap changes by −32 meV when squeezed and by +19 meV when stretched. Those make no single slope. The squeezed side alone gives a dE/d ln V of 1.59 eV and the stretched side 0.96, and neither counts as a result.", "The least direct gap changes by −32 meV when squeezed and by +20 meV when stretched. Those make no single slope. The squeezed side alone gives a dE/d ln V of 1.61 eV and the stretched side 1.02, and neither counts as a result.", "The integral of the spin density's size, which is 0.18 μB per atom, changes by −0.73% when squeezed and by +0.70% when stretched, so d ln m/d ln V is 0.36.", "The remaining notes are on the crystal's structure and ground state.", "Another structure of this formula, a measured one (COD 2005541) in space group Pbam, lies 17 meV per atom below the crystal.", "Without a U, the gap in r²SCAN of a compound with moments on an open d shell can be several times too narrow."]}, "run_times": {"this_property": ["r²SCAN relaxation in a fixed cell, 9 runs (54 atoms, 72 k-points, spin-polarised): from 4.5 min to 9.1 min (both of those: 6 steps) on 16 vCPUs (Intel Xeon), summing to 56 min.", "r²SCAN single point with band energies, 3 runs (54 atoms, 72 k-points, bands at 40 k-points, spin-polarised): 2.2 to 3.4 min each on 16 vCPUs (Intel Xeon), summing to 7.9 min.", "Together these used 17 vCPU-hours."]}}